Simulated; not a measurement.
{"formula": "Ba3FeUSe6", "space_group": "R-3c", "property": "magnetic ground state among collinear orders", "method": {"name": "r²SCAN+rVV10", "program": "dft", "known_error": "On compounds of Ce, Yb and the actinides in our tests, it told rightly whether a magnet has a net moment or is an antiferromagnet in 29 of 41, and gave moments to 30 of 43 that have no magnetic order. Its competing phases and elements may have used any of our builds. Put on one zero, their energies agreed within 0.13 meV per atom in nine of ten, but about one magnetic run in fifty ended in another state."}, "notes": ["The moments are spins alone, and a site's is that within a sphere whose radius is about 0.4 of its atom's shortest bond.", "The values with spin–orbit coupling rest on a further run, with no atom moved and the spins started along c. All the others leave it out. A small change in an actinide's spin doesn't show that the coupling matters little.", "A partly filled 5f shell has several states in r²SCAN, and a calculation can end in one that is up to 0.1 eV per atom above the lowest, with another gap and another ranking of the magnetic orders.", "The moments on uranium are the spins alone, without the orbital moment, which opposes the spin and is usually as large or larger. The real moments on uranium, and their order, may be quite different, or they may vanish.", "The fillings of the 5f orbitals in these states weren't compared, so some of the difference between them may not be a coupling of the spins.", "r²SCAN puts the filled 5f levels of uranium too high and the empty ones too low, so the real gap may be much wider than r²SCAN's."], "caution": "Some of these results are doubtful; see the notes after them.", "values": {"magnetic_order": "antiferromagnetic", "kind_of_order_is_decided_in_this_method": true, "net_moment_μB_per_formula_unit": 0.0, "site_moments_μB": {"Fe": [3.52, -3.52], "U": [2.03, -2.03], "Se": [0.07, -0.07]}, "with_spin_orbit": {"sizes_of_spin_moments_μB": {"Fe": 3.51, "U": 1.9}}, "without_it_on_the_same_k_points": {"sizes_of_spin_moments_μB": {"Fe": 3.52, "U": 2.02}}, "list_of_orders_from_another_structure_or_filling": [{"order": "the ground state's order (spins opposed in all of the Fe–U pairs at 3.48 Å, none of the U–U pairs at 6.96 Å and 1/3 of the Fe–U pairs at 7.31 Å)", "energy_meV_per_magnetic_atom": -86}, {"order": "spins opposed in none of the Fe–U pairs at 3.48 Å, none of the U–U pairs at 6.96 Å and 2/3 of the Fe–U pairs at 7.31 Å", "energy_meV_per_magnetic_atom": -47}, {"order": "spins opposed in half of the Fe–U pairs at 3.48 Å, none of the U–U pairs at 6.96 Å and half of the Fe–U pairs at 7.31 Å", "energy_meV_per_magnetic_atom": -10.0}, {"order": "parallel spins", "energy_meV_per_magnetic_atom": 0}, {"order": "Fe opposed to U (spins opposed in all of the Fe–U pairs at 3.48 Å, none of the U–U pairs at 6.96 Å and all of the Fe–U pairs at 7.31 Å)", "energy_meV_per_magnetic_atom": 9.0}]}, "structure": {"cell": {"a": 12.524, "c": 13.899}, "sites": [["Ba", "18e", 0.3818, 0, 0.25], ["Fe", "6b", 0, 0, 0], ["U", "6a", 0, 0, 0.25], ["Se", "36f", 0.028, 0.1825, 0.3851]], "relaxed_in": "r²SCAN+rVV10", "starting_structure": "a calculated one from the Materials Project"}, "ground_state": {"method": "r²SCAN+rVV10", "program": "dft", "energy_above_hull_meV_per_atom": 0}, "notes_on_the_results": {"notes": ["By their coarse meshes of k-points, the list's energies can be several meV off.", "The runs in the list of orders had another structure, spin state or filling of the orbitals than the ground state, so their energies don't measure the coupling of its spins.", "Spins are opposed in all of the Fe–U pairs at 3.47 Å.", "This is the lowest state found from 12 collinear starts. The list's distances and energies, per Fe or U atom, are from rougher runs with fewer k-points, on the structure to which parallel spins first relaxed. With the two compared states relaxed and with the full k-points, this state lies 38 meV per Fe or U atom below parallel spins. The list leaves out further states, from +8.8 up. In the list, the states at −10.0, 0 and +9.0 are metals.", "Parallel spins gain 53 meV per Fe or U atom on leaving the crystal's symmetry, under which the electrons share a degenerate level's orbitals equally. That comes from filling some of those orbitals rather than others, together with the distortion, and mostly from the filling if the atoms hardly move. The comparison of the orders allows for it.", "In its magnetic order, a distortion shifts atoms by up to 0.03 Å, which is averaged out in the structure that is given. Before that averaging, U has 6 Se (4 at 2.83 and 2 at 2.87 Å).", "The ground state's band edges weren't searched for again with spin–orbit coupling, so its gap with that may be too wide."]}}